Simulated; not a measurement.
{"formula": "SrAgPuS3", "space_group": "Cmcm", "property": "effective masses", "method": {"name": "r²SCAN without spin–orbit coupling or phonons, as the bare bands' conductivity masses, averaged over each edge's carriers at 300 K", "program": "The DFT code and BoltzTraP2 26.3.1", "known_error": "We have no test on magnets or on bands as narrow as its electrons', whose masses depend strongly on the functional, and whose real carriers often hop as small polarons."}, "notes": ["A carrier's mass is the harmonic mean over directions.", "The distance to the next band is the least at one k-point, among the states within 0.1 eV of the edge.", "A density-of-states mass is that of one band with both spins which would hold as many carriers.", "The moments are held in their order, which a real crystal may have lost at 300 K. Another order, even of nearly the same energy, can halve or double a heavy mass.", "Values are capped at 50 mₑ. A heavier mass is only rough, and the interpolation's noise can make it far too light.", "In reality an actinide's 5f bands are much changed by spin–orbit coupling and by correlation, which are left out, so the figures for any edge that is made of them are only a rough guide.", "Coordinates of k are in the reciprocal axes of the conventional cell.", "The remaining notes are on the crystal's structure and ground state.", "A partly filled 5f shell has several states in r²SCAN, and a calculation can end in one that is up to 0.1 eV per atom above the lowest, with another gap and another ranking of the magnetic orders.", "r²SCAN puts the filled 5f levels of plutonium too high and the empty ones too low, so the real gap may be much wider than r²SCAN's.", "r²SCAN can choose the wrong magnetic order, or give one to a crystal that really has none."], "caution": "Some of these results are doubtful; see the notes after them.", "values": {"electron_mass_mₑ": 11, "electron_masses_by_direction_mₑ": {"along a": 4.4, "along c": 29, "along b": "over 50"}, "electron_density_of_states_mass_mₑ": 11, "effective_density_of_conduction_states_at_300_K_per_cm3": 8.7e+20, "conduction_bottom_at": "near k = (0.5, 0, 0)", "distance_to_the_next_conduction_band_of_its_spin_eV": 0.0, "distance_to_the_conduction_bottom_of_the_other_spin_eV": 1.04, "hole_mass_mₑ": 0.91, "hole_masses_by_direction_mₑ": {"along a": 0.41, "along b": 1.9, "along c": 3.2}, "hole_density_of_states_mass_mₑ": 0.76, "effective_density_of_valence_states_at_300_K_per_cm3": 1.7e+19, "valence_top_at": "Γ", "distance_to_the_next_valence_band_of_its_spin_eV": 0.02, "distance_to_the_valence_top_of_the_other_spin_eV": 1.12}, "structure": {"cell": {"a": 4.128, "b": 13.278, "c": 10.469}, "sites": [["Ag", "4c", 0, 0.4759, 0.25], ["Sr", "4c", 0, 0.7509, 0.25], ["Pu", "4a", 0, 0, 0], ["S", "4c", 0, 0.0888, 0.25], ["S", "8f", 0, 0.3609, 0.0607]], "relaxed_in": "r²SCAN", "starting_structure": "a calculated one from the Alexandria database"}, "ground_state": {"method": "r²SCAN", "program": "dft", "energy_above_hull_meV_per_atom": 20, "magnetic_order": "ferromagnetic", "kind_of_order_is_decided_in_this_method": false}, "notes_on_the_results": {"notes": ["Electrons, whose edge lies at a point near k = (0.5, 0, 0): 4.41 mₑ along a, 29.2 along c and 67 along b, with a harmonic mean of 10.9. Their density-of-states mass, that of one band with both spins which would hold as many carriers as all their valleys do, is 10.6 mₑ. At the edge's own wavevector, the next band of its spin lies 0.02 eV higher. Among the states within 0.1 eV of the edge, that vertical distance falls to zero. The other spin's edge lies about 1.04 eV higher.", "HSE06 puts the conduction bottom at zone-boundary point k = (0, 1, 0), so the electrons' masses may differ from these.", "The gap of these bands, 0.56 eV, is well under HSE06's, 1.81, so their edges may be other states than the real ones, or have other shapes.", "The remaining notes are on the crystal's structure and ground state.", "The ground state's moments on plutonium are the spins alone, without the orbital moments that spin–orbit coupling brings. The real moments on plutonium, and their order, may be quite different, or they may vanish.", "The magnetic order is undecided, since the lowest states are too close to rank with confidence.", "The gap depends on the order: in r²SCAN and on the same k-points, another state, with opposed spins and no net moment, has a gap that is 0.11 eV wider.", "The magnetic order is in doubt, since the runs that ranked the orders may have filled the orbitals differently."]}, "run_times": {"this_property": ["r²SCAN single point with band energies, 7 runs (12 atoms, 144 k-points, spin-polarised): from 34 s (bands at 4 k-points) to 2.6 min (bands at 253 k-points) on 16 vCPUs (Intel Xeon), summing to 10 min.", "BoltzTraP2, band interpolation and Boltzmann transport (12 atoms, 10 bands, 521 irreducible k-points): 29 s on 4 vCPUs (AMD EPYC).", "Together these used 2.8 vCPU-hours."]}}